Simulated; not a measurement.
{"formula": "RbSn4S8", "space_group": "C2/m", "property": "lattice thermal conductivity", "of": {"temperature_K": 300}, "method": {"name": "the phonons' Boltzmann equation with three-phonon, four-phonon and isotope scattering but none by electrons, and wave-like tunnelling between branches, on forces from r²SCAN+rVV10", "program": "The DFT code, phono3py 4.13 and FourPhonon 1.3, with our own scripts for the force constants", "known_error": "In our test on six metals, against the lattice's part in published calculations that have the electrons' scattering, three came within 15% and three were about 2 to 4 times too high, and four carbides and nitrides that we checked for their high values were 4 to 9 times too high."}, "notes": ["The crystal is taken as perfectly ordered, and any mixing of its elements on one kind of site, as in a solid solution, would usually lower the conductivity, and greatly if their masses differ widely.", "The conductivity is a mean over directions, for the perfect lattice as it is at 0 K, whether or not that survives to this temperature.", "The force constants were fitted to the forces in 108 randomly displaced supercells, without the long-range forces of Born charges, which need a gap.", "The strongest bonds set the cubic forces' share, which says little of a loosely held atom.", "The carriers' medians are weighted by the heat that each mode carries, and that of the free path needn't be the product of the other two. These medians follow whichever modes still carry the heat, so more scattering can raise them.", "The carriers' speed along a direction is only its part that way, and the figures that name no direction are of the mean.", "Branches are counted from the lowest at each wavevector.", "The phonons' mesh has 630 wavevectors, and a listed mode's share of the heat is that of all its equivalent wavevectors together. The modes nearest Γ also stand for the longer waves that the mesh misses, so their shares, and those of the lowest frequencies, depend on the mesh.", "Tunnelling between branches is in the conductivity, and is left out of the shares of the heat and of the medians.", "An element's sites are numbered in the order in which the structure lists them.", "The heat capacity and the diffusivity too are the vibrations' alone.", "The supercells' electrons are smeared by 0.2 eV, which weakens any anomaly that comes from the Fermi surface.", "Wavevectors q are in the reciprocal axes of the conventional cell.", "The values leave out spin–orbit coupling."], "values": {"conductivity_W_per_m_K": 2.3, "conductivity_by_axis_W_per_m_K": {"a": 3.3, "b": 3.3, "c": 1.4}, "principal_conductivities_W_per_m_K": [0.33, 3.3, 3.3], "isotopically_pure_conductivity_W_per_m_K": 2.3, "conductivity_in_100_nm_grains_W_per_m_K": 1.8, "conductivity_by_axis_within_one_100_nm_grain_W_per_m_K": {"a": 2.6, "b": 2.6, "c": 1.1}, "frequency_below_which_heat_is_carried_in_100_nm_grains_cm-1": {"50%": 70, "90%": 148}, "percent_of_heat_by_the_lowest_three_branches_in_100_nm_grains": 35, "lattice_thermal_diffusivity_mm2_per_s": 1.8, "isochoric_heat_capacity_MJ_per_m3_K": 1.29, "heat_carriers": {"median_free_path_nm": 16, "median_speed_km_per_s": 2.4, "median_lifetime_ps": 6.0, "percent_of_heat_capacity_that_carries_half_the_heat": 1.9}, "heat_carriers_along_the_best_direction": {"median_speed_km_per_s": 2.1, "median_lifetime_ps": 4.9, "percent_of_heat_capacity_that_carries_half_the_heat": 1.4}, "heat_carriers_along_the_worst_direction": {"median_speed_km_per_s": 1.0, "median_lifetime_ps": 16, "percent_of_heat_capacity_that_carries_half_the_heat": 0.19}, "frequency_below_which_heat_is_carried_cm-1": {"50%": 57, "90%": 139}, "percent_of_heat_by_frequency_cm-1": {"0 to 20": 13, "20 to 40": 29, "40 to 60": 14, "60 to 80": 8, "80 to 100": 7, "100 to 120": 12, "120 to 140": 7, "140 to 160": 5, "over 160": 5}, "percent_of_heat_by_branch": {"1": 9, "2": 17, "3": 18, "4": 3, "5": 11, "6": 2, "7 to 39": 39}, "modes_that_carry_the_most_heat": [{"branch": 3, "at": "q = (1/5, 0, −1/7)", "equivalent_wavevectors": 2, "frequency_cm-1": 26, "speed_km_per_s": 4.7, "lifetime_ps": 36, "percent_of_heat": 2.3}, {"branch": 3, "at": "q = (0, 1/9, 0)", "equivalent_wavevectors": 2, "frequency_cm-1": 24, "speed_km_per_s": 4.7, "lifetime_ps": 36, "percent_of_heat": 2.1}, {"branch": 3, "at": "q = (0, 1/9, 1/7)", "equivalent_wavevectors": 4, "frequency_cm-1": 25, "speed_km_per_s": 4.6, "lifetime_ps": 17, "percent_of_heat": 1.8}, {"branch": 3, "at": "q = (1/5, 0, 0)", "equivalent_wavevectors": 2, "frequency_cm-1": 25, "speed_km_per_s": 4.5, "lifetime_ps": 29, "percent_of_heat": 1.8}, {"branch": 2, "at": "q = (0, 1/9, 0)", "equivalent_wavevectors": 2, "frequency_cm-1": 12, "speed_km_per_s": 2.5, "lifetime_ps": 90, "percent_of_heat": 1.5}, {"branch": 3, "at": "q = (1/5, 1/9, −1/7)", "equivalent_wavevectors": 4, "frequency_cm-1": 34, "speed_km_per_s": 4.0, "lifetime_ps": 17, "percent_of_heat": 1.4}, {"branch": 2, "at": "q = (1/5, 1/9, −1/7)", "equivalent_wavevectors": 4, "frequency_cm-1": 18, "speed_km_per_s": 2.5, "lifetime_ps": 43, "percent_of_heat": 1.3}, {"branch": 2, "at": "q = (1/5, 1/9, 0)", "equivalent_wavevectors": 4, "frequency_cm-1": 17, "speed_km_per_s": 2.4, "lifetime_ps": 44, "percent_of_heat": 1.3}], "heat_capacity_weighted_anharmonic_linewidth_percent_of_frequency": 2.9, "cubic_forces_at_classical_thermal_displacements_percent_of_harmonic": 19, "four_phonon_percent_of_heat_carrying_phonons_scattering": 8, "tunnelling_percent_of_conductivity": 7}, "structure": {"cell": {"a": 12.807, "b": 7.386, "c": 10.338, "beta": 127.7}, "sites": [["Rb", "2a", 0, 0, 0], ["Sn", "4h", 0, 0.2526, 0.5], ["Sn", "4i", 0.2538, 0, 0.506], ["S", "4i", -0.0032, 0, 0.3235], ["S", "4i", 0.4923, 0, 0.3168], ["S", "8j", 0.2443, 0.2481, 0.3195]], "relaxed_in": "r²SCAN+rVV10", "starting_structure": "a calculated one from the Alexandria database"}, "ground_state": {"method": "r²SCAN+rVV10", "program": "dft", "energy_above_hull_meV_per_atom": 24, "magnetic_order": "none"}, "notes_on_the_results": {"notes": ["The direction of the lowest principal value lies along the normal to a and b.", "In r²SCAN+rVV10 the crystal has no gap, or one of under 0.1 eV. Heat that electrons carry, which is most of a good metal's, is left out, and so is their scattering of phonons. In our test, InAs, InSb and black phosphorus, whose calculated gaps are under 0.1 eV, came within 13% of their measured conductivities. Cu, TiC and θ-TaN came within 15% of the lattice's part in published calculations that have that scattering, but W was 4 times as high. Al was about 2 to 3.5 times as high as published even without it. TiN, HfN, TaC and NbC, which were checked for their high values, were 4 to 9 times as high as published lattice parts.", "The conductivity would be 9% higher without four-phonon scattering, and 2% lower in the relaxation-time approximation.", "Our own correction for the longest sound waves, which phono3py's mesh samples poorly, gives 8% of the conductivity.", "The grains' walls are taken to scatter every phonon. The conductivity in grains includes 0.16 W/(m K) of tunnelling, which was calculated again with the walls' scattering added to the modes' widths. The values by axis within one grain include tunnelling.", "Tunnelling isn't calculated again for the mean values without four-phonon scattering and with one isotope of each element, but is held at 0.16 W/(m K).", "By the fitted force constants, the lowest optical mode at Γ is 46 cm⁻¹, moving the atoms mostly along a, with 85% of its kinetic energy on Rb and 11% on Sn; and the lowest mode of the waves that double the cell, at q = (0, 0, 1/2), is 13 cm⁻¹, moving the atoms mostly along b, with 65% of its kinetic energy on Sn (34% on Sn1 and 32% on Sn2) and 35% on S (17% on S3). Under 40 cm⁻¹ the fit can be off by tens of cm⁻¹, and can hide a weak instability. A mode can be low because its atoms are heavy, so these shares needn't show which atom is held most loosely.", "A separate calculation of its harmonic spectrum, by frozen waves, found no imaginary mode at its own wavevectors.", "The remaining notes are on the crystal's structure and ground state.", "The ground state's Fermi level lies about 0.4 eV above a gap of about 1.8 eV, with 1 electron between them for every 13 atoms."]}, "run_times": {"this_property": ["Drawing of randomly displaced supercells: 2 s on 4 vCPUs (AMD EPYC).", "r²SCAN+rVV10 single point, 112 runs: from 15 s (39 atoms, 18 k-points) to 2.0 min (65 atoms, 16 k-points) on 16 vCPUs (Intel Xeon), summing to 69 min.", "phono3py and FourPhonon, phonon Boltzmann transport with three-phonon scattering and randomly sampled four-phonon processes, after a fit of force constants to given forces (13 atoms, 630 three-phonon q-points): 5.9 min on 16 vCPUs (Intel Xeon).", "Together these used 20 vCPU-hours."]}}